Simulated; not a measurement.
{"material": "NiGe on AlGaN₂(10-10)", "family": "contacts to nitride semiconductors", "design": {"semiconductor": "AlGaN2", "face": "(10-10)", "contact": "NiGe"}, "name": "NiGe on AlGaN₂(10-10)", "semiconductor": "AlGaN2", "semiconductor_face": "(10-10)", "contact": "NiGe", "contact_structure": "MnP type", "contact_space_group": "Pnma", "spin": "none, so any magnetic order is left out", "terminating_element": null, "segregated_element": null, "method": "Periodic cells of alternating semiconductor and contact, each with two interfaces and its own orientation of the contact, which takes the strain. The learned potential PET-MAD chose each cell's endings and arrangement. Our DFT code then relaxed all but the semiconductor's middle in r²SCAN (PAW, 480 eV). A barrier joins r²SCAN's Fermi level to the bulk's HSE06 band edges through the electrostatic potential in that middle, with spin–orbit coupling in the valence edge. It is the named face's, and the interface energy is the mean of that face's and the opposite one's. The interface energy is against the bulk semiconductor and the strained contact, whose strain energy is the learned potential's, at the chemical potentials given, which are in the middle of any range that is left free, and against the pure element for any added atoms. That with no reservoir has each cell at the potentials that favour it least, of those that the two crystals allow with the difference between the two mixed elements held as given. A relaxation has settled once its forces are under 0.12 eV/Å and the next step promises under 0.03 eV, or once they are under 0.35 eV/Å and two steps have gained under 0.03 eV.", "check_against_measurements": {"summary": "This method failed its comparison with measurements on such contacts. Against published electron barriers of 13 contacts on GaN and AlN, it was 1.16 eV off (root mean square), though studies of n-type and p-type layers differ by more than that among themselves. Within one study, the difference between two contacts was 1.00 eV off, which is worse than the 0.42 eV of predicting none. AlGaN₂, BN, most compounds and interface energies are unchecked. That comparison came before the search was made to favour stoichiometric faces, and a rerun of most of its cases was still worse than predicting none. The calculated gaps of GaN and AlN are 3.15 and 5.61 eV, against a measured 3.43 (Liu et al., MRS Proceedings) and 6.02 (Physical Review B 82, 075208, 2010). So these values are this method's, and aren't known to be a real contact's.", "properties": {}}, "notes": ["this face is nonpolar, but the ordered crystal's two sides differ, so the barrier is one side's, and is rough, as the potential's slope in the semiconductor's middle is followed in a straight line to the face", "every interface is clean and at 0 K; the search lets the outer 3 to 4 Å of each crystal mix, which for a reactive metal can take up most or all of the contact, as that may be only 11 Å thick", "the search is short and can miss the lowest arrangement, and the barriers have no image lowering or band bending", "the k-mesh is shifted to leave out the zone's centre, so states at a band's very edge aren't sampled; a negative barrier means that the Fermi level lies in the band, and its size is rough", "VASP supplied the band edges' small steps from the k-mesh to the true extrema, and the spin–orbit shift", "the two mixed elements' chemical potentials differ as the energies of formation of AlN and GaN do, or as nearly as the contact allows", "in choosing the cells, any more or less N than a stoichiometric face has was priced at whichever end of the semiconductor's range of chemical potentials favours it least", "AlGaN₂ is an ordered crystal, which stands for the alloy with equal parts"], "electron_barrier_eV": 1.79, "hole_barrier_eV": 2.39, "hse06_band_gap_eV": 4.18, "interface_energy_J_per_m2": 1.83, "interface_energy_with_no_reservoir_J_per_m2": 1.89, "values_are": "means over the cells", "cells_without_a_result": 0, "barrier_standard_error_eV": 0.16, "barrier_standard_error_is": "from the 0.27 eV by which such a contact's cells usually scatter", "chemical_potentials_against_the_elements_eV": {"Al": -2.6, "Ga": -0.65, "N": -0.65, "Ni": -0.26, "Ge": -0.26}, "cells": [{"contact_face": "(100)", "contact_strains_percent": [6.4, 0.4], "area_angstrom2": 64.1, "formula": "Al36Ga36Ge42N72Ni38", "electron_barrier_eV": 1.75, "hole_barrier_eV": 2.43, "interface_energy_J_per_m2": 1.95, "rough_electron_barrier_at_the_opposite_face_eV": 1.24, "k_mesh": [4, 4, 1], "largest_force_eV_per_angstrom": 0.094, "relaxation_settled": true, "thickest_mixed_layer_angstrom": 0.0, "contact_atoms": 80, "contact_atoms_over_3.6_angstrom_from_the_semiconductors": 63, "structure_from_the_learned_potential": {"lattice_angstrom": [[3.145, 5.098, 0.0], [-9.436, 5.098, 0.0], [-1.808, 4.21, 42.212]], "species": ["Ge", "Ge", "Ge", "Ge", "Ge", "Ge", "Ni", "Ni", "Ni", "Ni", "Ni", "Ni", "Ge", "Ge", "Ni", "Ge", "Ge", "Ge", "Ge", "N", "N", "N", "Al", "N", "Al", "Al", "Al", "Ga", "N", "Ga", "N", "Ga", "Ga", "N", "N", "N", "N", "N", "Al", "N", "Al", "Al", "Al", "N", "N", "N", "N", "Ga", "Ga", "Ga", "Ga", "Al", "N", "Al", "N", "Al", "N", "Al", "N", "Ga", "N", "Ga", "N", "Ga", "N", "Ga", "N", "Al", "N", "Al", "N", "Al", "N", "Al", "N", "Ga", "N", "Ga", "N", "Ga", "N", "Ga", "N", "Al", "N", "Al", "N", "Al", "N", "Al", "N", "Ga", "N", "Ga", "N", "Ga", "N", "Ga", "N", "Al", "N", "Al", "N", "Al", "N", "Al", "N", "Ga", "N", "Ga", "N", "Ga", "N", "Ga", "N", "Al", "N", "Al", "N", "Al", "N", "Al", "N", "Ga", "N", "Ga", "N", "Ga", "N", "Ga", "N", "Al", "Al", "Al", "Al", "N", "N", "N", "N", "Ga", "Ga", "N", "N", "Ga", "N", "N", "Ga", "Al", "Al", "N", "N", "N", "Al", "Al", "N", "N", "Ga", "N", "N", "Ga", "N", "Ga", "Ga", "Ge", "Ge", "Ge", "Ge", "Ni", "Ge", "Ni", "Ge", "Ni", "Ni", "Ni", "Ni", "Ni", "Ge", "Ge", "Ge", "Ge", "Ge", "Ge", "Ni", "Ni", "Ni", "Ni", "Ni", "Ni", "Ge", "Ge", "Ge", "Ge", "Ge", "Ge", "Ni", "Ni", "Ni", "Ni", "Ni", "Ni", "Ge", "Ge", "Ge", "Ge", "Ge", "Ge", "Ni", "Ni", "Ni", "Ni", "Ni", "Ni", "Ge", "Ge", "Ge", "Ge", "Ge", "Ge", "Ni", "Ni", "Ni", "Ni", "Ni", "Ni"], "cartesian_positions_angstrom": [[-2.293, 5.393, -16.196], [-5.3, 7.134, -16.228], [0.778, 3.67, -16.2], [-8.512, 5.507, -15.898], [-5.325, 3.804, -15.677], [-2.235, 1.864, -15.688], [-7.269, 7.368, -14.833], [2.037, 4.984, -14.79], [-4.368, 8.725, -14.734], [-1.332, 3.852, -14.651], [-1.453, 6.888, -14.615], [-3.722, 5.383, -14.106], [-6.113, 5.535, -13.768], [0.08, 5.449, -13.633], [-8.447, 5.611, -13.464], [-3.215, 3.218, -13.376], [0.016, 2.541, -13.254], [-6.211, 8.594, -13.263], [-3.229, 7.449, -13.186], [-3.146, 3.235, -11.422], [-3.149, 8.244, -11.404], [0.026, 3.189, -11.382], [-3.198, 5.134, -11.378], [-6.296, 8.354, -11.348], [-6.341, 5.052, -11.297], [-9.391, 5.168, -11.24], [0.024, 5.072, -11.228], [-1.579, 2.558, -10.478], [-1.6, 5.674, -10.476], [-1.557, 7.628, -10.477], [-4.754, 5.664, -10.449], [-7.845, 7.634, -10.444], [-4.742, 7.618, -10.448], [1.592, 5.703, -10.408], [-7.833, 5.687, -10.349], [-1.577, 3.215, -8.668], [-4.718, 3.202, -8.673], [-4.719, 8.297, -8.649], [-1.588, 5.103, -8.615], [1.578, 3.218, -8.643], [-4.722, 5.093, -8.606], [1.582, 5.108, -8.579], [-7.856, 5.091, -8.552], [-0.01, 5.68, -7.731], [-3.15, 5.675, -7.728], [-6.28, 5.673, -7.702], [0.002, 0.587, -7.7], [-0.001, 2.554, -7.722], [-3.146, 2.549, -7.727], [-3.142, 7.638, -7.723], [-6.291, 7.638, -7.709], [-3.145, 5.105, -5.892], [-3.146, 3.211, -5.922], [-0.002, 5.108, -5.892], [-0.001, 3.215, -5.918], [-6.286, 5.101, -5.881], [-3.144, 8.305, -5.92], [-0.0, 0.009, -5.879], [-6.29, 8.31, -5.912], [-4.718, 2.55, -4.994], [-1.573, 5.681, -4.994], [-1.573, 2.55, -4.994], [1.573, 5.681, -4.994], [-4.718, 7.647, -4.994], [-4.718, 5.681, -4.994], [1.573, 2.55, -4.994], [-7.864, 5.681, -4.994], [-1.573, 5.109, -3.178], [-1.573, 3.217, -3.178], [1.573, 5.109, -3.178], [1.573, 3.217, -3.178], [-4.718, 5.109, -3.178], [-4.718, 3.217, -3.178], [-7.864, 5.109, -3.178], [-4.718, 8.314, -3.178], [-3.145, 2.55, -2.27], [0.0, 5.681, -2.27], [0.0, 2.55, -2.27], [0.0, 0.584, -2.27], [-3.145, 7.647, -2.27], [-3.145, 5.681, -2.27], [-6.291, 7.647, -2.27], [-6.291, 5.681, -2.27], [0.0, 5.109, -0.454], [0.0, 3.217, -0.454], [0.0, 0.012, -0.454], [-6.291, 8.314, -0.454], [-3.145, 5.109, -0.454], [-3.145, 3.217, -0.454], [-6.291, 5.109, -0.454], [-3.145, 8.314, -0.454], [-1.573, 2.55, 0.454], [1.573, 5.681, 0.454], [1.573, 2.55, 0.454], [-7.864, 5.681, 0.454], [-4.718, 2.55, 0.454], [-1.573, 5.681, 0.454], [-4.718, 7.647, 0.454], [-4.718, 5.681, 0.454], [1.573, 5.109, 2.27], [1.573, 3.217, 2.27], [-7.864, 5.109, 2.27], [-4.718, 8.314, 2.27], [-1.573, 5.109, 2.27], [-1.573, 3.217, 2.27], [-4.718, 5.109, 2.27], [-4.718, 3.217, 2.27], [0.0, 2.55, 3.178], [0.0, 0.584, 3.178], [-6.291, 7.647, 3.178], [-6.291, 5.681, 3.178], [-3.145, 2.55, 3.178], [0.0, 5.681, 3.178], [-3.145, 7.647, 3.178], [-3.145, 5.681, 3.178], [0.0, 0.012, 4.994], [-6.291, 8.314, 4.994], [-6.291, 5.109, 4.994], [-3.145, 8.314, 4.994], [0.0, 5.109, 4.994], [0.0, 3.217, 4.994], [-3.145, 5.109, 4.994], [-3.145, 3.217, 4.994], [1.57, 2.552, 5.894], [-7.865, 5.685, 5.91], [-4.718, 7.649, 5.891], [-4.719, 5.686, 5.907], [-1.57, 2.55, 5.894], [1.572, 5.684, 5.913], [-4.717, 2.551, 5.891], [-1.572, 5.685, 5.909], [-1.571, 5.106, 7.709], [-4.717, 5.109, 7.708], [-7.867, 5.111, 7.714], [1.572, 5.108, 7.718], [-4.718, 8.314, 7.718], [-1.565, 3.213, 7.72], [1.564, 3.216, 7.721], [-4.71, 3.215, 7.719], [-3.139, 7.648, 8.599], [-6.298, 7.647, 8.598], [-3.145, 5.686, 8.627], [-6.291, 5.685, 8.628], [-3.136, 2.542, 8.605], [-0.003, 5.677, 8.643], [-0.003, 0.588, 8.646], [0.0, 2.55, 8.631], [-3.133, 5.094, 10.417], [-6.3, 5.116, 10.426], [-6.297, 8.311, 10.413], [-3.108, 3.214, 10.424], [-3.134, 8.329, 10.426], [-0.019, 5.099, 10.441], [-6.284, 10.191, 10.443], [-0.008, 3.212, 10.472], [-1.596, 5.713, 11.314], [-4.708, 7.668, 11.296], [-4.704, 5.688, 11.326], [-7.862, 5.69, 11.327], [-4.699, 2.653, 11.35], [1.565, 5.664, 11.365], [-1.567, 2.549, 11.401], [1.581, 2.625, 11.408], [1.41, 4.96, 13.178], [-4.762, 5.045, 13.179], [-1.668, 5.9, 13.237], [-7.884, 5.814, 13.279], [-4.128, 2.951, 13.615], [-5.016, 8.081, 13.635], [-7.412, 7.971, 13.724], [-1.773, 2.902, 13.851], [-6.185, 9.815, 14.708], [0.105, 6.06, 14.757], [-5.935, 6.23, 14.77], [-2.869, 4.771, 14.822], [-3.124, 7.405, 14.834], [-7.119, 4.386, 15.761], [-0.916, 1.372, 15.84], [-4.112, 2.838, 15.935], [-7.134, 8.001, 16.121], [-0.866, 4.458, 16.236], [-4.137, 6.112, 16.398], [-2.913, 8.054, 17.348], [-5.909, 9.895, 17.227], [0.293, 6.453, 17.313], [-6.326, 6.022, 17.316], [0.206, 2.667, 17.37], [-3.024, 4.285, 17.413], [-5.082, 7.926, 18.317], [1.34, 4.551, 18.321], [-1.845, 6.179, 18.418], [-5.055, 4.506, 18.802], [-8.158, 6.235, 18.863], [-1.804, 2.822, 18.84], [-3.117, 7.671, 19.839], [-6.212, 9.421, 19.818], [0.145, 6.011, 19.838], [-5.979, 6.44, 19.887], [0.353, 3.08, 19.912], [-2.913, 4.705, 19.923], [-7.178, 4.52, 20.872], [-0.868, 1.149, 20.929], [-4.091, 2.802, 20.904], [-4.078, 6.203, 21.395], [-7.146, 7.935, 21.378], [-0.915, 4.528, 21.353], [-2.891, 8.122, 22.387], [-5.922, 9.852, 22.369], [0.278, 6.45, 22.358], [-6.253, 5.977, 22.456], [0.137, 2.631, 22.443], [-3.077, 4.293, 22.439], [-5.05, 7.893, 23.449], [1.328, 4.553, 23.394], [-1.874, 6.218, 23.468], [-5.064, 4.494, 23.933], [-8.148, 6.22, 23.952], [-1.806, 2.848, 23.884], [-3.15, 7.662, 24.961], [-6.221, 9.415, 24.933], [0.171, 6.064, 24.847], [-5.978, 6.434, 25.047], [0.391, 3.1, 24.963], [-2.911, 4.698, 24.938]]}, "structure_relaxed_in_r2scan": {"lattice_angstrom": [[3.145, 5.098, 0.0], [-9.436, 5.098, 0.0], [-1.805, 4.159, 42.135]], "species": ["Ge", "Ge", "Ge", "Ge", "Ge", "Ge", "Ni", "Ni", "Ni", "Ni", "Ni", "Ni", "Ge", "Ge", "Ni", "Ge", "Ge", "Ge", "Ge", "N", "N", "N", "Al", "N", "Al", "Al", "Al", "Ga", "N", "Ga", "N", "Ga", "Ga", "N", "N", "N", "N", "N", "Al", "N", "Al", "Al", "Al", "N", "N", "N", "N", "Ga", "Ga", "Ga", "Ga", "Al", "N", "Al", "N", "Al", "N", "Al", "N", "Ga", "N", "Ga", "N", "Ga", "N", "Ga", "N", "Al", "N", "Al", "N", "Al", "N", "Al", "N", "Ga", "N", "Ga", "N", "Ga", "N", "Ga", "N", "Al", "N", "Al", "N", "Al", "N", "Al", "N", "Ga", "N", "Ga", "N", "Ga", "N", "Ga", "N", "Al", "N", "Al", "N", "Al", "N", "Al", "N", "Ga", "N", "Ga", "N", "Ga", "N", "Ga", "N", "Al", "N", "Al", "N", "Al", "N", "Al", "N", "Ga", "N", "Ga", "N", "Ga", "N", "Ga", "N", "Al", "Al", "Al", "Al", "N", "N", "N", "N", "Ga", "Ga", "N", "N", "Ga", "N", "N", "Ga", "Al", "Al", "N", "N", "N", "Al", "Al", "N", "N", "Ga", "N", "N", "Ga", "N", "Ga", "Ga", "Ge", "Ge", "Ge", "Ge", "Ni", "Ge", "Ni", "Ge", "Ni", "Ni", "Ni", "Ni", "Ni", "Ge", "Ge", "Ge", "Ge", "Ge", "Ge", "Ni", "Ni", "Ni", "Ni", "Ni", "Ni", "Ge", "Ge", "Ge", "Ge", "Ge", "Ge", "Ni", "Ni", "Ni", "Ni", "Ni", "Ni", "Ge", "Ge", "Ge", "Ge", "Ge", "Ge", "Ni", "Ni", "Ni", "Ni", "Ni", "Ni", "Ge", "Ge", "Ge", "Ge", "Ge", "Ge", "Ni", "Ni", "Ni", "Ni", "Ni", "Ni"], "cartesian_positions_angstrom": [[-2.303, 5.413, -16.205], [-5.314, 7.198, -16.243], [0.839, 3.774, -16.143], [-8.478, 5.542, -15.889], [-5.338, 3.829, -15.634], [-2.25, 1.926, -15.679], [-7.275, 7.407, -14.794], [2.093, 5.096, -14.719], [-4.39, 8.766, -14.704], [-1.388, 3.902, -14.608], [-1.447, 6.895, -14.606], [-3.756, 5.369, -14.054], [-6.11, 5.596, -13.758], [0.081, 5.462, -13.652], [-8.426, 5.646, -13.429], [-3.257, 3.218, -13.371], [0.014, 2.566, -13.302], [-6.214, 8.637, -13.25], [-3.241, 7.45, -13.199], [-3.153, 3.253, -11.399], [-3.15, 8.259, -11.389], [0.025, 3.179, -11.366], [-3.204, 5.157, -11.411], [-6.293, 8.38, -11.324], [-6.34, 5.076, -11.32], [-9.387, 5.198, -11.254], [0.025, 5.072, -11.269], [-1.585, 2.561, -10.494], [-1.596, 5.678, -10.47], [-1.559, 7.632, -10.49], [-4.751, 5.677, -10.428], [-7.843, 7.639, -10.454], [-4.737, 7.63, -10.458], [1.582, 5.707, -10.396], [-7.828, 5.699, -10.324], [-1.575, 3.213, -8.657], [-4.718, 3.2, -8.657], [-4.718, 8.297, -8.63], [-1.587, 5.106, -8.639], [1.58, 3.218, -8.627], [-4.722, 5.096, -8.622], [1.58, 5.11, -8.596], [-7.856, 5.094, -8.559], [-0.011, 5.682, -7.723], [-3.148, 5.675, -7.72], [-6.278, 5.674, -7.688], [-0.001, 0.589, -7.69], [-0.001, 2.553, -7.731], [-3.145, 2.548, -7.735], [-3.14, 7.635, -7.729], [-6.291, 7.636, -7.715], [-3.145, 5.105, -5.903], [-3.145, 3.209, -5.912], [-0.004, 5.108, -5.904], [-0.001, 3.213, -5.908], [-6.286, 5.101, -5.888], [-3.144, 8.303, -5.908], [-0.002, 0.009, -5.888], [-6.29, 8.309, -5.9], [-4.718, 2.55, -4.994], [-1.573, 5.681, -4.994], [-1.573, 2.55, -4.994], [1.573, 5.681, -4.994], [-4.718, 7.647, -4.994], [-4.718, 5.681, -4.994], [1.573, 2.55, -4.994], [-7.864, 5.681, -4.994], [-1.573, 5.109, -3.178], [-1.573, 3.217, -3.178], [1.573, 5.109, -3.178], [1.573, 3.217, -3.178], [-4.718, 5.109, -3.178], [-4.718, 3.217, -3.178], [-7.864, 5.109, -3.178], [-4.718, 8.314, -3.178], [-3.145, 2.55, -2.27], [0.0, 5.681, -2.27], [0.0, 2.55, -2.27], [0.0, 0.584, -2.27], [-3.145, 7.647, -2.27], [-3.145, 5.681, -2.27], [-6.291, 7.647, -2.27], [-6.291, 5.681, -2.27], [0.0, 5.109, -0.454], [0.0, 3.217, -0.454], [0.0, 0.012, -0.454], [-6.291, 8.314, -0.454], [-3.145, 5.109, -0.454], [-3.145, 3.217, -0.454], [-6.291, 5.109, -0.454], [-3.145, 8.314, -0.454], [-1.573, 2.55, 0.454], [1.573, 5.681, 0.454], [1.573, 2.55, 0.454], [-7.864, 5.681, 0.454], [-4.718, 2.55, 0.454], [-1.573, 5.681, 0.454], [-4.718, 7.647, 0.454], [-4.718, 5.681, 0.454], [1.573, 5.109, 2.27], [1.573, 3.217, 2.27], [-7.864, 5.109, 2.27], [-4.718, 8.314, 2.27], [-1.573, 5.109, 2.27], [-1.573, 3.217, 2.27], [-4.718, 5.109, 2.27], [-4.718, 3.217, 2.27], [0.0, 2.55, 3.178], [0.0, 0.584, 3.178], [-6.291, 7.647, 3.178], [-6.291, 5.681, 3.178], [-3.145, 2.55, 3.178], [0.0, 5.681, 3.178], [-3.145, 7.647, 3.178], [-3.145, 5.681, 3.178], [0.0, 0.012, 4.994], [-6.291, 8.314, 4.994], [-6.291, 5.109, 4.994], [-3.145, 8.314, 4.994], [0.0, 5.109, 4.994], [0.0, 3.217, 4.994], [-3.145, 5.109, 4.994], [-3.145, 3.217, 4.994], [1.57, 2.551, 5.906], [-7.865, 5.686, 5.898], [-4.718, 7.648, 5.904], [-4.718, 5.685, 5.896], [-1.571, 2.549, 5.904], [1.572, 5.684, 5.9], [-4.717, 2.551, 5.905], [-1.572, 5.686, 5.897], [-1.574, 5.106, 7.716], [-4.72, 5.108, 7.717], [-7.869, 5.11, 7.721], [1.57, 5.107, 7.724], [-4.718, 8.312, 7.713], [-1.568, 3.212, 7.712], [1.563, 3.214, 7.716], [-4.714, 3.214, 7.717], [-3.143, 7.648, 8.625], [-6.298, 7.647, 8.618], [-3.147, 5.687, 8.617], [-6.293, 5.685, 8.619], [-3.137, 2.545, 8.626], [-0.005, 5.68, 8.627], [-0.004, 0.59, 8.631], [-0.004, 2.55, 8.647], [-3.139, 5.098, 10.431], [-6.304, 5.118, 10.44], [-6.296, 8.318, 10.41], [-3.109, 3.219, 10.421], [-3.145, 8.329, 10.431], [-0.024, 5.105, 10.446], [-6.288, 10.196, 10.45], [-0.017, 3.217, 10.46], [-1.595, 5.72, 11.301], [-4.717, 7.674, 11.34], [-4.71, 5.688, 11.318], [-7.866, 5.705, 11.313], [-4.702, 2.657, 11.376], [1.562, 5.672, 11.341], [-1.568, 2.565, 11.438], [1.574, 2.638, 11.42], [1.411, 4.953, 13.165], [-4.772, 5.021, 13.188], [-1.671, 5.901, 13.247], [-7.916, 5.84, 13.284], [-4.148, 2.93, 13.623], [-5.057, 8.082, 13.672], [-7.444, 7.977, 13.728], [-1.784, 2.916, 13.867], [-6.199, 9.835, 14.692], [0.125, 6.075, 14.729], [-5.991, 6.217, 14.729], [-2.903, 4.765, 14.781], [-3.125, 7.44, 14.808], [-7.136, 4.392, 15.753], [-0.902, 1.391, 15.85], [-4.101, 2.837, 15.938], [-7.121, 8.009, 16.138], [-0.863, 4.447, 16.203], [-4.125, 6.138, 16.363], [-2.884, 8.073, 17.331], [-5.934, 9.898, 17.223], [0.276, 6.423, 17.287], [-6.288, 6.021, 17.288], [0.232, 2.685, 17.36], [-3.013, 4.327, 17.374], [-5.055, 7.937, 18.279], [1.35, 4.561, 18.301], [-1.843, 6.202, 18.392], [-5.048, 4.526, 18.783], [-8.138, 6.245, 18.833], [-1.808, 2.833, 18.781], [-3.089, 7.69, 19.831], [-6.185, 9.436, 19.79], [0.164, 6.017, 19.808], [-5.967, 6.458, 19.857], [0.332, 3.086, 19.882], [-2.902, 4.718, 19.874], [-7.161, 4.534, 20.84], [-0.857, 1.158, 20.9], [-4.082, 2.814, 20.86], [-4.059, 6.212, 21.37], [-7.126, 7.944, 21.339], [-0.903, 4.533, 21.331], [-2.9, 8.143, 22.376], [-5.931, 9.852, 22.319], [0.253, 6.462, 22.335], [-6.227, 5.989, 22.422], [0.18, 2.636, 22.408], [-3.06, 4.301, 22.395], [-5.032, 7.899, 23.448], [1.323, 4.576, 23.355], [-1.885, 6.224, 23.405], [-5.049, 4.517, 23.914], [-8.143, 6.197, 23.913], [-1.79, 2.865, 23.829], [-3.065, 7.66, 24.936], [-6.247, 9.402, 24.896], [0.166, 6.106, 24.818], [-6.016, 6.419, 25.006], [0.406, 3.078, 24.915], [-2.873, 4.718, 24.91]]}}, {"contact_face": "(010)", "contact_strains_percent": [5.2, -1.1], "area_angstrom2": 64.1, "formula": "Al36Ga36Ge36N72Ni37", "electron_barrier_eV": 1.69, "hole_barrier_eV": 2.49, "interface_energy_J_per_m2": 1.93, "rough_electron_barrier_at_the_opposite_face_eV": 1.57, "k_mesh": [4, 4, 1], "largest_force_eV_per_angstrom": 0.114, "relaxation_settled": true, "thickest_mixed_layer_angstrom": 0.0, "contact_atoms": 73, "contact_atoms_over_3.6_angstrom_from_the_semiconductors": 56, "structure_from_the_learned_potential": {"lattice_angstrom": [[3.145, 5.098, 0.0], [-9.436, 5.098, 0.0], [2.997, -4.933, 40.184]], "species": ["Ge", "Ni", "Ni", "Ni", "Ge", "Ge", "Ge", "Ni", "Ni", "Ge", "Ni", "Ge", "Ni", "Ge", "Ni", "Ge", "N", "N", "N", "Al", "N", "Al", "Al", "Al", "Ga", "Ga", "Ga", "N", "Ga", "N", "N", "N", "N", "N", "Al", "N", "N", "Al", "Al", "Al", "N", "N", "Ga", "N", "Ga", "N", "Ga", "Ga", "Al", "N", "Al", "N", "Al", "N", "Al", "N", "Ga", "N", "Ga", "N", "Ga", "N", "Ga", "N", "Al", "N", "Al", "N", "Al", "N", "Al", "N", "Ga", "N", "Ga", "N", "Ga", "N", "Ga", "N", "Al", "N", "Al", "N", "Al", "N", "Al", "N", "Ga", "N", "Ga", "N", "Ga", "N", "Ga", "N", "Al", "N", "Al", "N", "Al", "N", "Al", "N", "Ga", "N", "Ga", "N", "Ga", "N", "Ga", "N", "Al", "N", "Al", "N", "Al", "N", "Al", "N", "Ga", "N", "Ga", "N", "Ga", "N", "Ga", "N", "Al", "Al", "Al", "Al", "N", "N", "N", "N", "Ga", "Ga", "N", "N", "Ga", "N", "Ga", "N", "N", "N", "Al", "Al", "N", "N", "Al", "Al", "Ga", "N", "Ga", "N", "Ga", "N", "N", "Ga", "Ni", "Ge", "Ge", "Ni", "Ni", "Ge", "Ge", "Ni", "Ni", "Ni", "Ni", "Ge", "Ni", "Ni", "Ge", "Ge", "Ge", "Ni", "Ni", "Ni", "Ni", "Ge", "Ge", "Ge", "Ge", "Ge", "Ge", "Ge", "Ge", "Ni", "Ni", "Ni", "Ni", "Ni", "Ni", "Ni", "Ni", "Ge", "Ge", "Ge", "Ge", "Ge", "Ge", "Ge", "Ge", "Ni", "Ni", "Ni", "Ni", "Ni", "Ni", "Ni", "Ni", "Ge", "Ge", "Ge", "Ge"], "cartesian_positions_angstrom": [[-3.943, 4.824, -15.083], [-8.905, 5.069, -15.111], [-6.216, 4.263, -15.053], [-1.44, 1.821, -14.994], [-0.372, 5.368, -14.988], [-5.181, 7.948, -15.016], [0.895, 2.474, -14.949], [-4.231, 2.475, -14.902], [-2.281, 5.542, -13.631], [-7.222, 5.743, -13.549], [-4.906, 6.181, -13.522], [1.886, 5.218, -13.45], [-6.82, 8.075, -13.322], [-2.536, 3.208, -13.306], [-0.17, 3.825, -13.266], [-3.007, 7.678, -13.282], [-3.112, 8.333, -11.442], [-3.102, 3.202, -11.424], [-6.303, 8.318, -11.387], [-3.126, 5.121, -11.364], [-0.023, 3.203, -11.347], [-6.306, 5.112, -11.274], [-6.318, 10.163, -11.208], [-0.004, 5.036, -11.157], [-4.73, 7.657, -10.528], [-1.541, 7.653, -10.504], [-7.874, 7.647, -10.491], [-4.701, 5.687, -10.467], [-1.553, 2.539, -10.44], [-1.583, 5.709, -10.418], [-7.878, 5.683, -10.391], [1.55, 5.694, -10.346], [-4.709, 3.219, -8.685], [-4.711, 8.3, -8.682], [-4.708, 5.11, -8.613], [1.569, 3.198, -8.64], [-1.579, 3.218, -8.63], [-1.583, 5.107, -8.582], [-7.865, 5.096, -8.581], [1.568, 5.084, -8.545], [-6.281, 5.674, -7.723], [-3.151, 5.689, -7.717], [-3.142, 7.654, -7.743], [-0.013, 5.683, -7.698], [-6.285, 7.642, -7.736], [0.001, 0.576, -7.695], [-3.15, 2.551, -7.721], [-0.0, 2.544, -7.715], [-3.147, 5.11, -5.891], [-3.149, 3.215, -5.912], [-0.003, 5.104, -5.881], [-0.001, 3.212, -5.907], [-6.287, 5.106, -5.894], [-3.144, 8.308, -5.924], [0.002, 0.002, -5.881], [-6.288, 8.303, -5.918], [-4.718, 2.55, -4.994], [-1.573, 5.681, -4.994], [-1.573, 2.55, -4.994], [1.573, 5.681, -4.994], [-4.718, 7.647, -4.994], [-4.718, 5.681, -4.994], [1.573, 2.55, -4.994], [-7.864, 5.681, -4.994], [-1.573, 5.109, -3.178], [-1.573, 3.217, -3.178], [1.573, 5.109, -3.178], [1.573, 3.217, -3.178], [-4.718, 5.109, -3.178], [-4.718, 3.217, -3.178], [-7.864, 5.109, -3.178], [-4.718, 8.314, -3.178], [-3.145, 2.55, -2.27], [0.0, 5.681, -2.27], [0.0, 2.55, -2.27], [0.0, 0.584, -2.27], [-3.145, 7.647, -2.27], [-3.145, 5.681, -2.27], [-6.291, 7.647, -2.27], [-6.291, 5.681, -2.27], [0.0, 5.109, -0.454], [0.0, 3.217, -0.454], [0.0, 0.012, -0.454], [-6.291, 8.314, -0.454], [-3.145, 5.109, -0.454], [-3.145, 3.217, -0.454], [-6.291, 5.109, -0.454], [-3.145, 8.314, -0.454], [-1.573, 2.55, 0.454], [1.573, 5.681, 0.454], [1.573, 2.55, 0.454], [-7.864, 5.681, 0.454], [-4.718, 2.55, 0.454], [-1.573, 5.681, 0.454], [-4.718, 7.647, 0.454], [-4.718, 5.681, 0.454], [1.573, 5.109, 2.27], [1.573, 3.217, 2.27], [-7.864, 5.109, 2.27], [-4.718, 8.314, 2.27], [-1.573, 5.109, 2.27], [-1.573, 3.217, 2.27], [-4.718, 5.109, 2.27], [-4.718, 3.217, 2.27], [0.0, 2.55, 3.178], [0.0, 0.584, 3.178], [-6.291, 7.647, 3.178], [-6.291, 5.681, 3.178], [-3.145, 2.55, 3.178], [0.0, 5.681, 3.178], [-3.145, 7.647, 3.178], [-3.145, 5.681, 3.178], [0.0, 0.012, 4.994], [-6.291, 8.314, 4.994], [-6.291, 5.109, 4.994], [-3.145, 8.314, 4.994], [0.0, 5.109, 4.994], [0.0, 3.217, 4.994], [-3.145, 5.109, 4.994], [-3.145, 3.217, 4.994], [1.572, 2.547, 5.885], [-7.862, 5.683, 5.907], [-4.714, 7.646, 5.89], [-4.716, 5.682, 5.917], [-1.576, 2.55, 5.888], [1.57, 5.685, 5.904], [-4.718, 2.556, 5.897], [-1.576, 5.688, 5.91], [1.569, 5.103, 7.709], [-1.578, 5.113, 7.717], [-7.857, 5.108, 7.719], [-4.712, 5.117, 7.735], [-4.699, 8.312, 7.711], [-1.588, 3.219, 7.709], [1.566, 3.21, 7.707], [-4.713, 3.223, 7.726], [-6.282, 7.64, 8.572], [-0.014, 2.528, 8.572], [-0.008, 0.577, 8.616], [-0.005, 5.684, 8.633], [-3.151, 2.549, 8.614], [-6.286, 5.681, 8.652], [-3.133, 7.66, 8.623], [-3.136, 5.694, 8.671], [-6.255, 8.317, 10.371], [-0.053, 3.185, 10.394], [-0.019, 5.066, 10.426], [-6.276, 10.208, 10.443], [-3.143, 3.235, 10.456], [-3.115, 8.354, 10.468], [-3.114, 5.119, 10.483], [-6.312, 5.157, 10.496], [-7.847, 7.665, 11.254], [1.538, 5.587, 11.334], [-1.596, 2.476, 11.288], [-7.889, 5.753, 11.332], [-4.693, 7.694, 11.318], [-1.544, 5.71, 11.371], [-4.685, 5.745, 11.372], [-4.712, 2.631, 11.423], [1.661, 4.323, 12.939], [-4.663, 5.219, 13.267], [-1.104, 5.82, 13.285], [-8.503, 5.633, 13.309], [-1.919, 1.519, 13.421], [-5.728, 8.413, 13.483], [0.102, 2.725, 13.54], [-6.588, 3.785, 13.516], [-3.982, 3.07, 13.67], [-2.816, 5.21, 14.891], [-4.812, 6.952, 15.034], [-6.888, 5.545, 15.027], [-7.448, 7.794, 15.048], [-0.005, 4.529, 15.043], [2.374, 5.202, 15.07], [-2.123, 3.039, 15.122], [-2.533, 7.548, 15.133], [-6.675, 3.897, 16.756], [-1.959, 1.335, 16.766], [-8.647, 5.715, 16.812], [-3.975, 3.12, 16.69], [-5.821, 8.368, 16.738], [-1.151, 5.778, 16.725], [-4.531, 5.351, 16.744], [0.195, 2.851, 16.741], [-6.833, 5.554, 18.433], [-2.18, 2.99, 18.431], [-2.43, 7.634, 18.429], [2.26, 5.086, 18.442], [-2.756, 5.208, 18.454], [-7.473, 7.766, 18.435], [-4.736, 7.022, 18.426], [-0.045, 4.483, 18.44], [-6.668, 3.89, 20.107], [-1.953, 1.338, 20.123], [-8.661, 5.706, 20.083], [-3.946, 3.152, 20.14], [-5.825, 8.377, 20.098], [-1.115, 5.821, 20.138], [-4.552, 5.369, 20.121], [0.163, 2.824, 20.116], [-6.907, 5.535, 21.802], [-2.121, 3.004, 21.796], [-2.461, 7.638, 21.791], [2.306, 5.09, 21.805], [-2.765, 5.216, 21.817], [-7.466, 7.758, 21.772], [-4.766, 7.032, 21.789], [-0.006, 4.475, 21.813], [-6.673, 3.882, 23.468], [-1.951, 1.342, 23.468], [-8.663, 5.668, 23.56], [-3.945, 3.177, 23.415], [-5.862, 8.336, 23.49], [-1.102, 5.857, 23.461], [-4.581, 5.395, 23.487], [0.187, 2.786, 23.468]]}, "structure_relaxed_in_r2scan": {"lattice_angstrom": [[3.145, 5.098, 0.0], [-9.436, 5.098, 0.0], [2.976, -4.965, 40.243]], "species": ["Ge", "Ni", "Ni", "Ni", "Ge", "Ge", "Ge", "Ni", "Ni", "Ge", "Ni", "Ge", "Ni", "Ge", "Ni", "Ge", "N", "N", "N", "Al", "N", "Al", "Al", "Al", "Ga", "Ga", "Ga", "N", "Ga", "N", "N", "N", "N", "N", "Al", "N", "N", "Al", "Al", "Al", "N", "N", "Ga", "N", "Ga", "N", "Ga", "Ga", "Al", "N", "Al", "N", "Al", "N", "Al", "N", "Ga", "N", "Ga", "N", "Ga", "N", "Ga", "N", "Al", "N", "Al", "N", "Al", "N", "Al", "N", "Ga", "N", "Ga", "N", "Ga", "N", "Ga", "N", "Al", "N", "Al", "N", "Al", "N", "Al", "N", "Ga", "N", "Ga", "N", "Ga", "N", "Ga", "N", "Al", "N", "Al", "N", "Al", "N", "Al", "N", "Ga", "N", "Ga", "N", "Ga", "N", "Ga", "N", "Al", "N", "Al", "N", "Al", "N", "Al", "N", "Ga", "N", "Ga", "N", "Ga", "N", "Ga", "N", "Al", "Al", "Al", "Al", "N", "N", "N", "N", "Ga", "Ga", "N", "N", "Ga", "N", "Ga", "N", "N", "N", "Al", "Al", "N", "N", "Al", "Al", "Ga", "N", "Ga", "N", "Ga", "N", "N", "Ga", "Ni", "Ge", "Ge", "Ni", "Ni", "Ge", "Ge", "Ni", "Ni", "Ni", "Ni", "Ge", "Ni", "Ni", "Ge", "Ge", "Ge", "Ni", "Ni", "Ni", "Ni", "Ge", "Ge", "Ge", "Ge", "Ge", "Ge", "Ge", "Ge", "Ni", "Ni", "Ni", "Ni", "Ni", "Ni", "Ni", "Ni", "Ge", "Ge", "Ge", "Ge", "Ge", "Ge", "Ge", "Ge", "Ni", "Ni", "Ni", "Ni", "Ni", "Ni", "Ni", "Ni", "Ge", "Ge", "Ge", "Ge"], "cartesian_positions_angstrom": [[-3.936, 4.82, -15.068], [-8.869, 5.117, -15.14], [-6.204, 4.263, -15.08], [-1.433, 1.834, -15.014], [-0.337, 5.384, -14.948], [-5.207, 7.992, -15.019], [0.906, 2.498, -14.949], [-4.22, 2.479, -14.914], [-2.282, 5.554, -13.634], [-7.193, 5.752, -13.576], [-4.9, 6.23, -13.576], [1.95, 5.246, -13.454], [-6.846, 8.071, -13.32], [-2.5, 3.224, -13.319], [-0.134, 3.841, -13.243], [-3.004, 7.696, -13.312], [-3.114, 8.333, -11.46], [-3.09, 3.209, -11.431], [-6.315, 8.335, -11.357], [-3.117, 5.125, -11.372], [-0.016, 3.221, -11.309], [-6.314, 5.115, -11.286], [-6.337, 10.18, -11.208], [-0.0, 5.059, -11.177], [-4.737, 7.658, -10.546], [-1.54, 7.656, -10.524], [-7.871, 7.652, -10.484], [-4.704, 5.687, -10.467], [-1.551, 2.55, -10.433], [-1.583, 5.716, -10.405], [-7.882, 5.684, -10.389], [1.542, 5.706, -10.321], [-4.708, 3.218, -8.69], [-4.708, 8.296, -8.681], [-4.71, 5.112, -8.628], [1.568, 3.198, -8.619], [-1.581, 3.222, -8.613], [-1.583, 5.111, -8.588], [-7.868, 5.094, -8.589], [1.56, 5.087, -8.544], [-6.282, 5.673, -7.721], [-3.154, 5.69, -7.714], [-3.14, 7.653, -7.75], [-0.018, 5.687, -7.686], [-6.283, 7.64, -7.738], [0.0, 0.576, -7.689], [-3.153, 2.551, -7.722], [-0.002, 2.541, -7.713], [-3.148, 5.111, -5.896], [-3.15, 3.216, -5.908], [-0.005, 5.104, -5.882], [-0.001, 3.211, -5.898], [-6.288, 5.105, -5.899], [-3.143, 8.306, -5.923], [0.002, 0.001, -5.884], [-6.286, 8.302, -5.913], [-4.718, 2.55, -4.994], [-1.573, 5.681, -4.994], [-1.573, 2.55, -4.994], [1.573, 5.681, -4.994], [-4.718, 7.647, -4.994], [-4.718, 5.681, -4.994], [1.573, 2.55, -4.994], [-7.864, 5.681, -4.994], [-1.573, 5.109, -3.178], [-1.573, 3.217, -3.178], [1.573, 5.109, -3.178], [1.573, 3.217, -3.178], [-4.718, 5.109, -3.178], [-4.718, 3.217, -3.178], [-7.864, 5.109, -3.178], [-4.718, 8.314, -3.178], [-3.145, 2.55, -2.27], [0.0, 5.681, -2.27], [0.0, 2.55, -2.27], [0.0, 0.584, -2.27], [-3.145, 7.647, -2.27], [-3.145, 5.681, -2.27], [-6.291, 7.647, -2.27], [-6.291, 5.681, -2.27], [0.0, 5.109, -0.454], [0.0, 3.217, -0.454], [0.0, 0.012, -0.454], [-6.291, 8.314, -0.454], [-3.145, 5.109, -0.454], [-3.145, 3.217, -0.454], [-6.291, 5.109, -0.454], [-3.145, 8.314, -0.454], [-1.573, 2.55, 0.454], [1.573, 5.681, 0.454], [1.573, 2.55, 0.454], [-7.864, 5.681, 0.454], [-4.718, 2.55, 0.454], [-1.573, 5.681, 0.454], [-4.718, 7.647, 0.454], [-4.718, 5.681, 0.454], [1.573, 5.109, 2.27], [1.573, 3.217, 2.27], [-7.864, 5.109, 2.27], [-4.718, 8.314, 2.27], [-1.573, 5.109, 2.27], [-1.573, 3.217, 2.27], [-4.718, 5.109, 2.27], [-4.718, 3.217, 2.27], [0.0, 2.55, 3.178], [0.0, 0.584, 3.178], [-6.291, 7.647, 3.178], [-6.291, 5.681, 3.178], [-3.145, 2.55, 3.178], [0.0, 5.681, 3.178], [-3.145, 7.647, 3.178], [-3.145, 5.681, 3.178], [0.0, 0.012, 4.994], [-6.291, 8.314, 4.994], [-6.291, 5.109, 4.994], [-3.145, 8.314, 4.994], [0.0, 5.109, 4.994], [0.0, 3.217, 4.994], [-3.145, 5.109, 4.994], [-3.145, 3.217, 4.994], [1.572, 2.548, 5.888], [-7.861, 5.685, 5.9], [-4.713, 7.647, 5.893], [-4.716, 5.684, 5.911], [-1.576, 2.55, 5.89], [1.57, 5.687, 5.896], [-4.718, 2.556, 5.899], [-1.576, 5.691, 5.904], [1.568, 5.106, 7.708], [-1.58, 5.116, 7.718], [-7.857, 5.112, 7.72], [-4.712, 5.119, 7.735], [-4.698, 8.315, 7.705], [-1.589, 3.223, 7.701], [1.568, 3.213, 7.702], [-4.714, 3.225, 7.719], [-6.28, 7.643, 8.576], [-0.014, 2.532, 8.572], [-0.008, 0.584, 8.601], [-0.007, 5.692, 8.62], [-3.151, 2.554, 8.615], [-6.283, 5.687, 8.642], [-3.134, 7.666, 8.628], [-3.138, 5.702, 8.664], [-6.251, 8.33, 10.36], [-0.055, 3.204, 10.377], [-0.015, 5.084, 10.426], [-6.276, 10.221, 10.441], [-3.144, 3.248, 10.436], [-3.114, 8.365, 10.448], [-3.116, 5.13, 10.49], [-6.315, 5.166, 10.498], [-7.85, 7.68, 11.256], [1.547, 5.606, 11.313], [-1.596, 2.498, 11.286], [-7.892, 5.775, 11.3], [-4.691, 7.717, 11.332], [-1.539, 5.729, 11.364], [-4.689, 5.756, 11.378], [-4.709, 2.644, 11.422], [1.674, 4.306, 12.936], [-4.668, 5.215, 13.267], [-1.102, 5.82, 13.292], [-8.54, 5.63, 13.315], [-1.923, 1.515, 13.369], [-5.705, 8.419, 13.504], [0.108, 2.725, 13.542], [-6.587, 3.793, 13.537], [-4.012, 3.057, 13.662], [-2.823, 5.198, 14.879], [-4.824, 6.921, 15.046], [-6.902, 5.548, 15.03], [-7.436, 7.797, 15.041], [-0.03, 4.497, 15.052], [2.348, 5.209, 15.059], [-2.125, 3.016, 15.089], [-2.544, 7.526, 15.132], [-6.687, 3.902, 16.752], [-1.966, 1.335, 16.759], [-8.654, 5.713, 16.821], [-3.979, 3.095, 16.681], [-5.843, 8.368, 16.747], [-1.148, 5.75, 16.739], [-4.518, 5.331, 16.749], [0.212, 2.854, 16.751], [-6.851, 5.544, 18.445], [-2.188, 2.968, 18.437], [-2.427, 7.64, 18.441], [2.259, 5.088, 18.458], [-2.738, 5.194, 18.489], [-7.487, 7.768, 18.47], [-4.735, 6.997, 18.416], [-0.046, 4.464, 18.475], [-6.67, 3.89, 20.125], [-1.941, 1.342, 20.144], [-8.669, 5.686, 20.115], [-3.948, 3.142, 20.172], [-5.819, 8.36, 20.115], [-1.099, 5.808, 20.174], [-4.564, 5.364, 20.127], [0.16, 2.812, 20.156], [-6.928, 5.507, 21.849], [-2.129, 2.99, 21.836], [-2.474, 7.641, 21.819], [2.304, 5.097, 21.855], [-2.776, 5.217, 21.819], [-7.45, 7.744, 21.788], [-4.772, 7.011, 21.81], [-0.006, 4.446, 21.86], [-6.669, 3.882, 23.536], [-1.945, 1.349, 23.533], [-8.671, 5.632, 23.637], [-3.955, 3.176, 23.431], [-5.866, 8.307, 23.534], [-1.106, 5.857, 23.488], [-4.577, 5.398, 23.527], [0.203, 2.761, 23.509]]}}, {"contact_face": "(011)", "contact_strains_percent": [-4.0, -6.8], "area_angstrom2": 32.1, "formula": "Al18Ga18Ge16N36Ni16", "electron_barrier_eV": 1.93, "hole_barrier_eV": 2.25, "interface_energy_J_per_m2": 1.62, "rough_electron_barrier_at_the_opposite_face_eV": 1.56, "k_mesh": [6, 4, 1], "largest_force_eV_per_angstrom": 0.075, "relaxation_settled": true, "thickest_mixed_layer_angstrom": 0.0, "contact_atoms": 32, "contact_atoms_over_3.6_angstrom_from_the_semiconductors": 20, "structure_from_the_learned_potential": {"lattice_angstrom": [[0.0, 5.098, 0.0], [-6.291, 0.0, 0.0], [3.119, 0.009, 38.071]], "species": ["Ge", "Ge", "Ge", "Ge", "Ni", "Ni", "Ni", "Ni", "Ge", "Ge", "Al", "Al", "N", "N", "N", "N", "Ga", "Ga", "Al", "Al", "N", "N", "N", "N", "Ga", "Ga", "Al", "N", "Al", "N", "Ga", "N", "Ga", "N", "Al", "N", "Al", "N", "Ga", "N", "Ga", "N", "Al", "N", "Al", "N", "Ga", "N", "Ga", "N", "Al", "N", "Al", "N", "Ga", "N", "Ga", "N", "Al", "N", "Al", "N", "Ga", "N", "Ga", "N", "Al", "Al", "N", "N", "N", "N", "Ga", "Ga", "Al", "Al", "N", "N", "N", "N", "Ga", "Ga", "Ge", "Ge", "Ni", "Ni", "Ni", "Ni", "Ge", "Ge", "Ge", "Ge", "Ni", "Ni", "Ni", "Ni", "Ge", "Ge", "Ge", "Ge", "Ni", "Ni", "Ni", "Ni"], "cartesian_positions_angstrom": [[-1.584, 1.893, -16.165], [-4.697, 1.738, -16.171], [-6.299, 4.929, -15.27], [-3.134, 4.663, -15.282], [-4.892, 3.292, -14.514], [-1.393, 3.323, -14.434], [-4.556, 0.743, -13.792], [-1.724, 0.764, -13.783], [-3.158, 2.493, -13.136], [-6.27, 2.191, -13.017], [-3.149, 5.128, -11.433], [-6.288, 5.089, -11.38], [-3.149, 3.222, -11.366], [-6.287, 3.192, -11.352], [-1.58, 0.571, -10.458], [-4.712, 0.573, -10.45], [-1.579, 2.535, -10.421], [-4.711, 2.535, -10.412], [-1.576, 5.098, -8.616], [-4.714, 5.098, -8.612], [-1.575, 3.207, -8.632], [-4.716, 3.206, -8.625], [-0.001, 0.579, -7.728], [-3.145, 0.581, -7.722], [-0.001, 2.54, -7.709], [-3.144, 2.541, -7.704], [-6.291, 0.009, -5.894], [-6.291, 3.212, -5.91], [-3.144, 0.01, -5.891], [-3.145, 3.214, -5.907], [-1.573, 2.55, -4.994], [-1.573, 0.584, -4.994], [-4.718, 2.55, -4.994], [-4.718, 0.584, -4.994], [-4.718, 0.012, -3.178], [-4.718, 3.217, -3.178], [-1.573, 0.012, -3.178], [-1.573, 3.217, -3.178], [-6.291, 2.55, -2.27], [-6.291, 0.584, -2.27], [-3.145, 2.55, -2.27], [-3.145, 0.584, -2.27], [-3.145, 0.012, -0.454], [-3.145, 3.217, -0.454], [-6.291, 0.012, -0.454], [-6.291, 3.217, -0.454], [-4.718, 2.55, 0.454], [-4.718, 0.584, 0.454], [-1.573, 2.55, 0.454], [-1.573, 0.584, 0.454], [-1.573, 0.012, 2.27], [-1.573, 3.217, 2.27], [-4.718, 0.012, 2.27], [-4.718, 3.217, 2.27], [-3.145, 2.55, 3.178], [-3.145, 0.584, 3.178], [-6.291, 2.55, 3.178], [-6.291, 0.584, 3.178], [-6.291, 0.012, 4.994], [-6.291, 3.217, 4.994], [-3.145, 0.012, 4.994], [-3.145, 3.217, 4.994], [-1.572, 2.553, 5.901], [-1.573, 0.588, 5.902], [-4.718, 2.553, 5.898], [-4.719, 0.589, 5.898], [-4.718, 5.11, 7.696], [-1.572, 5.11, 7.702], [-4.719, 3.218, 7.729], [-1.571, 3.217, 7.735], [-3.148, 0.592, 8.604], [-6.288, 0.591, 8.609], [-3.148, 2.556, 8.632], [-6.286, 2.555, 8.637], [-3.153, 5.113, 10.383], [-6.282, 5.113, 10.391], [-3.15, 3.22, 10.471], [-6.283, 3.219, 10.48], [-1.577, 0.611, 11.266], [-4.715, 0.637, 11.289], [-1.575, 2.572, 11.448], [-4.713, 2.618, 11.509], [-1.596, 4.809, 12.981], [-4.709, 5.071, 13.086], [-3.302, 3.31, 13.771], [-6.158, 3.33, 13.764], [-0.167, 0.784, 14.419], [-2.995, 0.754, 14.495], [-4.734, 2.143, 15.264], [-1.569, 2.385, 15.246], [-3.171, 4.294, 16.148], [0.003, 4.447, 16.144], [-4.81, 3.225, 17.44], [-1.679, 0.768, 17.093], [-1.501, 3.273, 17.476], [-4.628, 0.723, 17.195], [-3.14, 2.033, 18.654], [-0.024, 1.844, 18.61], [-1.613, 4.588, 19.394], [-4.726, 4.4, 19.435], [-0.124, 3.27, 20.836], [-3.253, 0.727, 20.573], [-3.073, 3.316, 20.95], [-6.231, 0.676, 20.609]]}, "structure_relaxed_in_r2scan": {"lattice_angstrom": [[0.0, 5.098, 0.0], [-6.291, 0.0, 0.0], [3.128, -0.022, 38.039]], "species": ["Ge", "Ge", "Ge", "Ge", "Ni", "Ni", "Ni", "Ni", "Ge", "Ge", "Al", "Al", "N", "N", "N", "N", "Ga", "Ga", "Al", "Al", "N", "N", "N", "N", "Ga", "Ga", "Al", "N", "Al", "N", "Ga", "N", "Ga", "N", "Al", "N", "Al", "N", "Ga", "N", "Ga", "N", "Al", "N", "Al", "N", "Ga", "N", "Ga", "N", "Al", "N", "Al", "N", "Ga", "N", "Ga", "N", "Al", "N", "Al", "N", "Ga", "N", "Ga", "N", "Al", "Al", "N", "N", "N", "N", "Ga", "Ga", "Al", "Al", "N", "N", "N", "N", "Ga", "Ga", "Ge", "Ge", "Ni", "Ni", "Ni", "Ni", "Ge", "Ge", "Ge", "Ge", "Ni", "Ni", "Ni", "Ni", "Ge", "Ge", "Ge", "Ge", "Ni", "Ni", "Ni", "Ni"], "cartesian_positions_angstrom": [[-1.584, 2.13, -16.333], [-4.702, 1.679, -16.192], [-6.335, 4.977, -15.237], [-3.136, 4.682, -15.238], [-4.909, 3.3, -14.559], [-1.398, 3.334, -14.416], [-4.561, 0.728, -13.727], [-1.731, 0.739, -13.698], [-3.171, 2.499, -13.16], [-6.264, 2.212, -13.032], [-3.147, 5.143, -11.442], [-6.282, 5.112, -11.392], [-3.152, 3.232, -11.371], [-6.282, 3.209, -11.348], [-1.575, 0.584, -10.442], [-4.71, 0.584, -10.429], [-1.578, 2.547, -10.448], [-4.71, 2.544, -10.43], [-1.575, 5.104, -8.629], [-4.713, 5.104, -8.622], [-1.576, 3.209, -8.632], [-4.714, 3.21, -8.62], [-0.0, 0.581, -7.718], [-3.143, 0.583, -7.712], [-0.001, 2.543, -7.722], [-3.143, 2.543, -7.714], [-6.291, 0.009, -5.903], [-6.291, 3.211, -5.906], [-3.145, 0.009, -5.9], [-3.145, 3.212, -5.901], [-1.573, 2.55, -4.994], [-1.573, 0.584, -4.994], [-4.718, 2.55, -4.994], [-4.718, 0.584, -4.994], [-4.718, 0.012, -3.178], [-4.718, 3.217, -3.178], [-1.573, 0.012, -3.178], [-1.573, 3.217, -3.178], [-6.291, 2.55, -2.27], [-6.291, 0.584, -2.27], [-3.145, 2.55, -2.27], [-3.145, 0.584, -2.27], [-3.145, 0.012, -0.454], [-3.145, 3.217, -0.454], [-6.291, 0.012, -0.454], [-6.291, 3.217, -0.454], [-4.718, 2.55, 0.454], [-4.718, 0.584, 0.454], [-1.573, 2.55, 0.454], [-1.573, 0.584, 0.454], [-1.573, 0.012, 2.27], [-1.573, 3.217, 2.27], [-4.718, 0.012, 2.27], [-4.718, 3.217, 2.27], [-3.145, 2.55, 3.178], [-3.145, 0.584, 3.178], [-6.291, 2.55, 3.178], [-6.291, 0.584, 3.178], [-6.291, 0.012, 4.994], [-6.291, 3.217, 4.994], [-3.145, 0.012, 4.994], [-3.145, 3.217, 4.994], [-1.572, 2.553, 5.912], [-1.572, 0.59, 5.897], [-4.719, 2.553, 5.908], [-4.719, 0.59, 5.893], [-4.721, 5.111, 7.705], [-1.573, 5.111, 7.712], [-4.722, 3.217, 7.722], [-1.573, 3.216, 7.729], [-3.15, 0.595, 8.601], [-6.288, 0.594, 8.611], [-3.152, 2.558, 8.65], [-6.289, 2.558, 8.656], [-3.156, 5.118, 10.399], [-6.286, 5.12, 10.415], [-3.156, 3.226, 10.46], [-6.29, 3.226, 10.472], [-1.583, 0.623, 11.272], [-4.713, 0.64, 11.301], [-1.582, 2.592, 11.478], [-4.718, 2.624, 11.526], [-1.601, 4.815, 12.989], [-4.694, 5.04, 13.103], [-3.27, 3.262, 13.696], [-6.165, 3.273, 13.662], [-0.152, 0.766, 14.396], [-2.982, 0.738, 14.533], [-4.734, 2.148, 15.211], [-1.528, 2.396, 15.22], [-3.163, 4.208, 16.165], [0.009, 4.644, 16.305], [-4.867, 3.243, 17.435], [-1.829, 0.786, 17.091], [-1.42, 3.269, 17.476], [-4.46, 0.777, 17.15], [-3.128, 2.117, 18.662], [0.006, 1.703, 18.483], [-1.616, 4.678, 19.351], [-4.739, 4.257, 19.53], [-0.284, 3.318, 20.836], [-3.322, 0.721, 20.545], [-2.906, 3.335, 20.916], [-6.158, 0.691, 20.584]]}}], "notes_on_the_results": {"notes": ["the search could add or remove atoms at the chemical potentials given, as if from a reservoir, and the interface energy includes what that gained; had the two crystals been their only source, with pure elements left over or the alloy's proportions shifted, the same cells would give 1.89 J/m², or less if those elements reacted in turn"]}, "run_times": ["structure search with the learned potential PET-MAD, 3 runs (104 to 224 atoms): 652 to 1,119 s each on 16 vCPUs (AMD EPYC, Intel Xeon).", "r²SCAN relaxation in our DFT code, 3 runs (104 to 224 atoms): 251 to 531 s each on 16 vCPUs (AMD EPYC, Intel Xeon).", "r²SCAN single point in our DFT code (224 atoms): 909 s on 60 vCPUs (AMD EPYC).", "r²SCAN single point in our DFT code, 2 runs (104 to 217 atoms): 86 to 262 s each on 16 vCPUs (AMD EPYC)."]}